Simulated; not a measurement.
{"material": "amorphous Zr₃₄La₃₁Mg₂₄Hf₁₁ oxynitride with 12% N", "family": "amorphous high-κ oxides", "design": {"base": "Zr", "second": "Hf", "second_percent": 11, "third": "Mg", "third_percent": 24, "fourth": "La", "fourth_percent": 31, "nitrogen": 12}, "nominal_atomic_percent": {"Hf": 4.38, "La": 12.33, "Mg": 9.55, "N": 7.23, "O": 53.0, "Zr": 13.52}, "method": "One cell of this glass, which learned potentials quenched from the melt and DFT then relaxed. One cell's values scatter about the glass's. Springs kept the hot anions from pairing. So fast a quench leaves more disorder than a real glass has, and the composition may really crystallise or unmix. VASP then calculated the cells in r²SCAN+rVV10 at one k-point, without spin. A cell counts as relaxed if no force is over 0.15 eV/Å. A learned potential proposes how the ions follow a strain or a field, and directions in which it slides are pinned. That can leave one cell's modulus a fifth too high. The moduli are Voigt's averages, an upper bound. Neighbours are counted within 1.32 times the cation's usual distance to its three nearest anions, and their means are over the cations. The mean bond length averages each kind of bond's median. The formation energy is from the elements' crystals and molecules, whose runs had their own cutoff and k-meshes, with no correction. The electrons' responses are plain r²SCAN's. The spectrum is of independent electrons on a finer mesh, with the empty bands raised by HSE06's shift. Tauc's line is fitted where α is 30,000 to 200,000 per cm, and no gap is given where it ends well below the cells' lowest transitions. The index is at 633 nm, from ε∞ in a finite field, with that spectrum's dispersion.", "check_against_measurements": {"summary": "Against measurements on dense films and bulk glasses of oxides and oxynitrides, this method's mean error, and its root-mean-square error in a change, were: density 1% low and 5% (45 cases); Young's modulus 18% low and 21% (29 cases); index 1% high and 3% (34 cases); dielectric constant κ 3% low and 37% (76 cases); Tauc gap 13% low and 23% (31 cases, and 1 with no value). Over amorphous materials of all sorts, they were 1% high and 2% for 50 bond lengths, and 1% high and 13% for 53 coordination numbers. No formation energy or thermal conductivity was compared.", "properties": {"density": {"bar": "met", "least_change_taken_as_resolved": "12%"}, "Young's modulus": {"bar": "missed, with an error in a change of 21% (23% among films), against a bar of 11% and 64% for predicting no change", "least_change_taken_as_resolved": "26%"}, "refractive index": {"bar": "missed, with an error in a change of 4.1% among films, against a bar of 3.5% and 19% for predicting no change", "least_change_taken_as_resolved": "7%"}, "dielectric constant κ": {"bar": "missed, with an error in a change of 37% (45% among films), against a bar of 15% and 90% for predicting no change", "least_change_taken_as_resolved": "57%"}, "Tauc gap": {"bar": "missed, with an error in a change of 23%, against a bar of 9% and 39% for predicting no change", "least_change_taken_as_resolved": "26%"}, "mean bond length": {"bar": "missed, with an error in a change of 2.7% among films, against a bar of 2% and 22% for predicting no change", "least_change_taken_as_resolved": "4%"}, "mean coordination number": {"bar": "missed, with an error in a change of 13% (15% among films), against a bar of 10% and 69% for predicting no change", "least_change_taken_as_resolved": "17%"}}}, "known_limit": "In the comparison with measurements, five of nine films with much La or Zr had a calculated κ of 1.6 to 1.8 times the measured one, though two of LaLuO₃ had a third too little. So a rise in κ that comes from adding either may not be real.", "atoms_in_the_cell": {"Hf": 5, "La": 12, "Mg": 10, "N": 8, "O": 54, "Zr": 14}, "density_g_per_cm3": 5.891, "youngs_modulus_gpa": 128.937, "mean_coordination": 5.951, "mean_bond_length_angstrom": 2.219, "formation_energy_ev_per_atom": -3.277, "static_dielectric_constant": 24.542, "refractive_index": 2.138, "tauc_gap_ev": 4.225, "bulk_modulus_gpa": 112.404, "shear_modulus_gpa": 49.257, "electronic_dielectric_constant": 4.389, "hse06_gap_between_levels_at_gamma_ev": 4.328, "failures": [], "structure_from_the_learned_potential": {"cubic_cell_side_angstrom": 11.258, "positions_angstrom": {"Hf": [[9.76, 1.796, 6.167], [2.017, 6.325, 9.664], [2.47, 5.063, 1.816], [1.058, 2.904, 11.235], [2.335, 0.016, 2.414]], "La": [[8.02, 9.354, 0.768], [10.309, 1.151, 2.658], [7.73, 9.943, 4.734], [8.184, 3.571, 0.092], [11.075, 5.106, 3.798], [4.873, 4.549, 10.169], [4.567, 4.249, 4.696], [5.605, 6.591, 1.817], [10.411, 7.581, 6.404], [10.913, 8.811, 9.814], [7.841, 6.705, 9.297], [2.759, 2.186, 7.814]], "Mg": [[4.935, 10.075, 1.868], [1.749, 2.44, 4.638], [5.665, 0.986, 10.388], [8.471, 6.511, 3.12], [2.371, 9.187, 7.535], [4.823, 0.896, 4.597], [4.271, 2.711, 1.664], [0.501, 10.582, 5.182], [4.922, 10.875, 7.5], [10.486, 9.137, 3.083]], "N": [[3.71, 6.591, 5.399], [1.14, 4.509, 9.594], [1.525, 1.454, 9.858], [5.799, 2.402, 3.581], [6.927, 7.211, 6.541], [2.073, 6.933, 2.493], [3.24, 9.348, 2.746], [10.433, 2.541, 8.002]], "O": [[9.533, 0.166, 7.389], [0.508, 4.624, 1.23], [0.554, 10.577, 3.194], [6.774, 10.354, 6.849], [2.949, 11.149, 7.783], [10.346, 2.205, 10.975], [10.23, 7.341, 2.401], [9.094, 10.426, 2.435], [7.912, 3.075, 6.248], [2.918, 1.0, 4.115], [6.931, 9.111, 9.705], [4.398, 8.792, 7.666], [1.164, 1.635, 1.684], [7.238, 7.96, 2.656], [4.419, 4.66, 2.344], [5.964, 10.862, 3.433], [4.127, 0.711, 1.589], [0.276, 1.282, 5.346], [4.535, 10.776, 9.739], [9.22, 8.615, 8.225], [7.029, 1.008, 8.881], [1.77, 9.231, 5.69], [5.748, 4.688, 6.747], [0.161, 4.915, 6.604], [5.929, 2.473, 0.493], [9.27, 6.222, 4.873], [8.205, 2.177, 2.154], [7.054, 4.954, 4.103], [9.432, 10.734, 10.121], [2.757, 8.618, 9.842], [1.791, 10.178, 0.515], [2.978, 3.497, 0.444], [4.755, 8.517, 0.588], [3.331, 5.741, 8.174], [5.025, 1.486, 6.512], [1.089, 7.294, 8.043], [1.004, 6.759, 5.057], [6.642, 5.559, 0.176], [8.474, 0.961, 4.698], [9.887, 3.142, 4.304], [0.801, 7.229, 11.154], [9.241, 7.649, 11.02], [0.71, 10.465, 8.788], [9.115, 5.684, 7.621], [1.992, 4.021, 3.499], [2.612, 3.708, 6.046], [9.614, 5.124, 10.262], [3.314, 6.233, 0.072], [7.015, 3.958, 9.173], [5.461, 6.802, 9.186], [10.068, 9.393, 4.997], [9.064, 5.059, 1.856], [4.694, 2.514, 9.023], [6.408, 10.954, 0.621]], "Zr": [[10.365, 6.162, 0.695], [2.571, 7.955, 4.277], [2.599, 8.262, 0.983], [2.03, 5.652, 6.531], [2.439, 10.896, 9.901], [10.71, 0.956, 9.295], [10.645, 4.463, 8.458], [7.755, 2.988, 4.076], [6.413, 2.62, 7.765], [6.47, 1.124, 2.061], [7.723, 5.463, 6.096], [8.048, 10.381, 8.389], [5.038, 6.866, 7.068], [4.923, 8.711, 9.751]]}}, "structure_relaxed_by_dft": {"cubic_cell_side_angstrom": 11.253, "positions_angstrom": {"Hf": [[9.747, 1.796, 6.149], [2.007, 6.313, 9.656], [2.484, 5.052, 1.797], [1.039, 2.906, 11.235], [2.337, 0.023, 2.417]], "La": [[8.015, 9.351, 0.753], [10.311, 1.144, 2.667], [7.704, 9.881, 4.729], [8.182, 3.584, 0.097], [11.085, 5.094, 3.783], [4.892, 4.553, 10.215], [4.551, 4.203, 4.69], [5.62, 6.594, 1.915], [10.402, 7.56, 6.403], [10.916, 8.811, 9.799], [7.833, 6.701, 9.302], [2.76, 2.21, 7.827]], "Mg": [[4.937, 10.068, 1.857], [1.739, 2.434, 4.629], [5.671, 0.989, 10.381], [8.499, 6.514, 3.11], [2.383, 9.209, 7.54], [4.849, 0.877, 4.607], [4.268, 2.689, 1.661], [0.476, 10.562, 5.206], [4.923, 10.896, 7.518], [10.488, 9.132, 3.087]], "N": [[3.706, 6.579, 5.387], [1.131, 4.49, 9.581], [1.513, 1.466, 9.852], [5.81, 2.389, 3.571], [6.927, 7.242, 6.505], [2.092, 6.919, 2.481], [3.24, 9.346, 2.741], [10.409, 2.535, 7.995]], "O": [[9.531, 0.167, 7.376], [0.513, 4.627, 1.24], [0.574, 10.558, 3.221], [6.753, 10.358, 6.838], [2.951, 11.162, 7.799], [10.324, 2.201, 10.978], [10.261, 7.329, 2.405], [9.112, 10.412, 2.405], [7.908, 3.084, 6.23], [2.952, 1.029, 4.099], [6.92, 9.108, 9.692], [4.392, 8.793, 7.656], [1.158, 1.637, 1.697], [7.266, 7.977, 2.703], [4.431, 4.642, 2.325], [5.96, 10.834, 3.433], [4.127, 0.7, 1.572], [0.271, 1.271, 5.338], [4.532, 10.779, 9.748], [9.219, 8.616, 8.205], [7.02, 1.004, 8.865], [1.757, 9.217, 5.713], [5.744, 4.704, 6.748], [0.148, 4.914, 6.591], [5.934, 2.48, 0.486], [9.263, 6.195, 4.862], [8.206, 2.179, 2.142], [7.016, 4.957, 4.087], [9.406, 10.72, 10.116], [2.749, 8.621, 9.831], [1.765, 10.17, 0.522], [2.972, 3.475, 0.436], [4.775, 8.487, 0.59], [3.323, 5.732, 8.168], [5.024, 1.529, 6.513], [1.05, 7.27, 8.059], [1.0, 6.755, 5.044], [6.648, 5.606, 0.212], [8.462, 0.956, 4.691], [9.901, 3.124, 4.287], [0.799, 7.221, 11.143], [9.248, 7.651, 11.02], [0.707, 10.484, 8.789], [9.086, 5.676, 7.605], [2.016, 4.023, 3.496], [2.589, 3.709, 6.043], [9.607, 5.135, 10.258], [3.294, 6.219, 0.065], [7.027, 3.975, 9.178], [5.459, 6.798, 9.172], [10.038, 9.372, 4.996], [9.078, 5.045, 1.866], [4.702, 2.536, 9.031], [6.405, 10.948, 0.616]], "Zr": [[10.372, 6.164, 0.694], [2.56, 7.96, 4.267], [2.604, 8.258, 0.976], [2.024, 5.652, 6.522], [2.435, 10.908, 9.915], [10.683, 0.954, 9.29], [10.62, 4.454, 8.444], [7.76, 2.999, 4.056], [6.412, 2.632, 7.767], [6.476, 1.121, 2.057], [7.7, 5.475, 6.073], [8.048, 10.373, 8.373], [5.042, 6.863, 7.059], [4.914, 8.705, 9.744]]}}, "run_times": ["melt and quench on the learned potential PET-MAD-S 1.6 (with VASP's single points, to correct its pressure), 6 runs (96 to 103 atoms): 8,110 to 9,315 s each on 4 vCPUs (AMD EPYC).", "r²SCAN+rVV10 relaxation in VASP, 6 runs (96 to 103 atoms): 374 to 1,754 s each on 16 vCPUs (AMD EPYC, Intel Xeon).", "r²SCAN response to a field in VASP, 4 runs (96 to 103 atoms): 1,656 to 3,413 s each on 16 vCPUs (AMD EPYC, Intel Xeon).", "r²SCAN+rVV10 force constants in VASP, 4 runs (96 to 103 atoms): 781 to 1,637 s each on 16 vCPUs (AMD EPYC, Intel Xeon).", "r²SCAN+rVV10 elastic constants in VASP, 6 runs (96 to 103 atoms): 1,104 to 1,892 s each on 16 vCPUs (AMD EPYC, Intel Xeon).", "HSE06 levels in VASP, 4 runs (96 to 103 atoms): 221 to 538 s each on 16 vCPUs (AMD EPYC, Intel Xeon).", "r²SCAN optical spectrum in VASP, 4 runs (96 to 103 atoms): 743 to 1,273 s each on 16 vCPUs (AMD EPYC, Intel Xeon)."]}